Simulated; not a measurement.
{"formula": "Ca2Zn3Ga", "space_group": "Cm", "property": "plasma frequency and Fermi velocity", "method": {"name": "r²SCAN", "program": "The DFT code and BoltzTraP2 26.3.1", "known_error": "In our tests on 28 metals, its plasma frequencies missed the measured ones by 13% in the median and were mostly too high, most of all in the magnets Fe and FeSn, at 1.7 and 2.6 times the measured."}, "notes": ["BoltzTraP2 interpolated the bands from 485 irreducible k-points. The sums over the Fermi surface are at 300 K, without spin–orbit coupling. The plasma frequency is Drude's, unscreened. All electrons are taken to have one mean free path λ, which isn't calculated. Correlations that make electrons heavier are left out."], "structure": {"cell": {"a": 10.524, "b": 4.453, "c": 7.29, "beta": 133.32}, "sites": [["Ca", "2a", 0, 0, 0], ["Ca", "2a", 0.0893, 0, 0.5924], ["Zn", "2a", 0.3797, 0, 0.5791], ["Zn", "2a", 0.3826, 0, 0.1856], ["Zn", "2a", 0.7097, 0, 0.0227], ["Ga", "2a", 0.709, 0, 0.4033]], "relaxed_in": "r²SCAN", "starting_structure": "a calculated one from the Materials Project"}, "values": {"plasma_frequency_eV": 4.17, "rms_fermi_velocity_1e5_m_per_s": 6.16, "resistivity_times_mean_free_path_1e-16_ohm_m2": 19.2, "lowest_plasma_frequency_eV": 3.12, "highest_plasma_frequency_eV": 4.8, "resistivity_times_mean_free_path_along_best_axis_1e-16_ohm_m2": 14.6, "resistivity_times_mean_free_path_along_worst_axis_1e-16_ohm_m2": 30.4}, "ground_state": {"method": "r²SCAN", "program": "dft", "energy_above_hull_meV_per_atom": 0, "magnetic_order": "none"}, "notes_on_the_results": {"notes": ["The plasma frequency is 4.80 eV along b, 4.42 at 5° from the normal to the bc plane and 3.12 at 5° from c, with a root mean square of 4.17. On their own k-mesh, these sums have 0.36 states per eV and atom at the Fermi level.", "The resistivity times λ is 14.6 × 10⁻¹⁶ Ω m² along b, 18.4 at 5° from the normal to the bc plane and 30.4 at 5° from c, with a harmonic mean of 19.2."]}, "run_times": {"this_property": ["r²SCAN single point with band energies (6 atoms, 360 k-points, bands at 163 k-points): 36 s on 4 vCPUs (AMD EPYC).", "r²SCAN single point with band energies, 2 runs (6 atoms, 360 k-points): 16 s (bands at 320 k-points) and 33 s (bands at 485 k-points) on 16 vCPUs (AMD EPYC).", "BoltzTraP2, band interpolation and Boltzmann transport, 2 runs (6 atoms, 3 bands): 8 s (163 irreducible k-points) and 12 s (485 irreducible k-points) on 4 vCPUs (AMD EPYC).", "Together these used 17 vCPU-minutes."]}}